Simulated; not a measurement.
{"formula": "AgAlS2", "space_group": "I-42d", "property": "elastic stiffness", "method": {"name": "r²SCAN, from the stresses under strains of about 1% with the atoms relaxed, at 0 K", "program": "dft", "known_error": "In our tests of r²SCAN on semiconductors and insulators without moments, the bulk modulus was typically 6% from the measured one (167 crystals), and the shear modulus 4%, mostly too high (57)."}, "notes": ["The constants are the independent ones, in Voigt's notation, with x along a and y in the plane of a and b.", "The first three moduli are a polycrystal's, as Hill's means of Reuss's and Voigt's bounds, and they give the sound speeds and the Debye temperature. The hydrostatic bulk modulus is a single crystal's, in the limit of zero pressure. The minimum conductivity is Cahill's estimate of what vibrations alone would carry in the same solid fully disordered, at high temperature, and isn't the crystal's.", "An elastically stable crystal can still have unstable vibrations.", "The remaining notes are on the crystal's structure and ground state.", "r²SCAN puts Cu's and Ag's filled d levels too high, so such a compound's gap is typically 0.6 to 1.1 eV too narrow, and can close."], "structure": {"cell": {"a": 5.73, "c": 10.345}, "sites": [["Ag", "4a", 0, 0, 0], ["Al", "4b", 0, 0, 0.5], ["S", "8d", 0.2952, 0.25, 0.125]], "relaxed_in": "r²SCAN", "starting_structure": "a calculated one from the Open Quantum Materials Database"}, "values": {"bulk_modulus_GPa": 70.2, "shear_modulus_GPa": 20.5, "young_modulus_GPa": 56.1, "poisson_ratio": 0.37, "elastically_stable": true, "elastic_constants_GPa": {"C11": 91.8, "C12": 60.9, "C13": 61.2, "C33": 82.8, "C44": 24.5, "C66": 32.1}, "density_g_per_cm3": 3.89, "hydrostatic_bulk_modulus_GPa": 70.1, "bulk_modulus_bounds_GPa": [70.1, 70.3], "shear_modulus_bounds_GPa": [19.3, 21.8], "universal_anisotropy_index": 0.65, "bulk_over_shear_modulus": 3.42, "young_moduli_along_x_y_z_GPa": [41.3, 41.3, 33.7], "linear_compressibilities_along_x_y_z_per_TPa": [4.19, 4.19, 5.88], "longitudinal_sound_speed_km_per_s": 5.01, "transverse_sound_speed_km_per_s": 2.3, "mean_sound_speed_km_per_s": 2.59, "debye_temperature_K": 278, "minimum_lattice_thermal_conductivity_W_per_m_K": 0.7}, "measured": ["Measured: density 3.94 g/cm³ (chalcopyrite)."], "ground_state": {"method": "r²SCAN", "program": "dft", "energy_above_hull_meV_per_atom": 0, "magnetic_order": "none"}, "notes_on_the_results": {"notes": ["The remaining notes are on the crystal's structure and ground state.", "The crystal's relaxation began in space group Cc with 8 atoms in the primitive cell, and ended within 0.03 Å of the higher symmetry of space group I-42d."]}, "run_times": {"this_property": ["r²SCAN relaxation in a fixed cell for the elastic constants, 9 runs (8 atoms, 5×5×5 k-mesh): from 7 s (1 step) to 19 s (5 steps) on 16 vCPUs (AMD EPYC), summing to 2.0 min."]}}